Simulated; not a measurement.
{"formula": "RbYGeSe3", "space_group": "P2_1/m", "property": "orbital make-up of the electronic states", "method": {"name": "r²SCAN+rVV10, with Löwdin's projections of the states", "program": "our DFT code", "known_error": "In our tests on 61 crystals, our DFT code and VASP agreed within 0.05 eV on a centre and 1 point on a share nine times in ten, but another choice of orbitals often changes a share by 10 to 60% of itself, and typically moves a centre by 0.1 eV, or by 0.3 for an early metal's d and 0.7 for a metal's p."}, "notes": ["Our DFT code projects the states on free atoms' orbitals, made orthogonal by Löwdin's method, and our own script averages over energy, so counts and shares are approximate.", "A shell's centre is the mean energy of the middle 80% of its filled states, over all its element's atoms, and its marks are the means around their 10% and 90% points. Its count includes its share of the bonds, so a formally empty shell has one too.", "Energies are from the valence-band top, and states are counted down to −17 eV. A shell may have gaps between its marks, so its centre is a mean and needn't be a level. Weight in a distant band can pull a mark far out, and the centre too.", "The shares of the highest filled and the lowest empty state are means over any states that are degenerate with them. Those within 0.3 eV can differ, since a flatter band nearby can outweigh that state.", "The rest of the states lies in shells that aren't named, such as most elements' outer s, or in no orbital, as between the atoms. Most metals' empty p shells aren't projected on, so their neighbours' counts and shares take in part of that weight.", "The d shell of Y is wide enough to take in part of the neighbours' states, so its weight in the filled states can be too high.", "These states are calculated without spin–orbit coupling, which would split Rb 4p and Se 4p.", "The remaining notes are on the crystal's structure and ground state.", "The gap in r²SCAN+rVV10 is typically 20 to 30% too narrow, by our tests."], "values": {"filled_shells": {"Rb 4p": {"electrons_per_atom": 6.0, "centre_eV": -11.02, "lower_mark_eV": -11.3, "upper_mark_eV": -10.9}, "Y 4d": {"electrons_per_atom": 1.8, "centre_eV": null, "lower_mark_eV": null, "upper_mark_eV": -1.4}, "Ge 4s": {"electrons_per_atom": 1.7, "centre_eV": -7.21, "lower_mark_eV": -11.9, "upper_mark_eV": -1.0}, "Ge 4p": {"electrons_per_atom": 2.2, "centre_eV": null, "lower_mark_eV": null, "upper_mark_eV": -1.1}, "Se 4p": {"electrons_per_atom": 4.7, "centre_eV": -2.18, "lower_mark_eV": -4.0, "upper_mark_eV": -0.9}}, "shares_within_0.3_eV_of_the_valence_band_top_percent": {"Se 4p": 61, "Ge 4s": 21, "Ge 4p": 10, "Y 4d": 4, "the rest": 4}, "shares_within_0.3_eV_of_the_conduction_band_bottom_percent": {"Ge 4p": 51, "Se 4p": 20, "Ge 4s": 13, "Y 4d": 2, "the rest": 14}, "shares_of_the_highest_filled_state_percent": {"Se 4p": 65, "Ge 4s": 21, "Ge 4p": 8, "Y 4d": 3, "the rest": 3}, "shares_of_the_lowest_empty_state_percent": {"Ge 4p": 53, "Se 4p": 16, "Ge 4s": 11, "Y 4d": 2, "the rest": 19}}, "structure": {"cell": {"a": 8.725, "b": 4.021, "c": 11.098, "beta": 110.06}, "sites": [["Rb", "2e", 0.2345, 0.25, 0.2809], ["Y", "2e", 0.6355, 0.25, 0.1567], ["Ge", "2e", 0.1262, 0.25, 0.5572], ["Se", "2e", 0.1126, 0.25, 0.7738], ["Se", "2e", 0.6062, 0.25, 0.8956], ["Se", "2e", 0.6709, 0.25, 0.4251]], "relaxed_in": "r²SCAN+rVV10", "starting_structure": "a calculated one from the Alexandria database"}, "ground_state": {"method": "r²SCAN+rVV10", "program": "our DFT code", "energy_above_hull_meV_per_atom": 27, "magnetic_order": "none"}, "notes_on_the_results": {"notes": ["Part of Y 4d lies far down, among the s bands, which pull its lower mark down to −11.6 eV, and can pull its centre too, which comes out at −3.18 eV, so neither is given as a value.", "Part of Ge 4p lies far down, among the s bands, which pull its lower mark down to −11.7 eV, and can pull its centre too, which comes out at −3.97 eV, so neither is given as a value.", "The highest energy at which Rb 4p holds most of the states is −10.83 eV, and the next band begins 2.35 eV above that."]}, "run_times": {"this_property": ["Our DFT code, r²SCAN+rVV10 single point with density of states (12 atoms, 54 k-points, 588-point k-mesh for the density of states): 64 s on 16 vCPUs (Intel Xeon)."]}}